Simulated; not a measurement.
{"formula": "Pt2CuZn", "space_group": "Fm-3m", "property": "Bader charges", "method": {"name": "r²SCAN, with Bader's analysis of the density", "program": "our DFT code", "known_error": "In our tests on over 100 crystals, our DFT code's and VASP's mean charges of an element differed by 0.01 e in the median, and by about 0.3 e at most, in perchlorates, where our DFT code's match a calculation with all the electrons."}, "notes": ["A Bader charge is not an oxidation state: in a salt it's usually smaller, and in an alloy it also counts how the atoms share the space.", "Our own script averages the atoms' charges, and gives any maximum of the density on a bond between two like atoms of a non-metal or metalloid to those atoms.", "Electrons between the atoms, as in an electride, count as an atom's unless the density has a maximum there.", "The values leave out spin–orbit coupling."], "values": {"mean_charges_e": {"Pt": -0.54, "Cu": 0.38, "Zn": 0.69}, "mean_basin_volumes_Å3": {"Pt": 17.6, "Cu": 10.0, "Zn": 9.7}}, "structure": {"cell": {"a": 6.029}, "sites": [["Pt", "8c", 0.25, 0.25, 0.25], ["Cu", "4a", 0, 0, 0], ["Zn", "4b", 0.5, 0.5, 0.5]], "relaxed_in": "r²SCAN", "starting_structure": "a calculated one from the Alexandria database"}, "ground_state": {"method": "r²SCAN", "program": "our DFT code", "energy_above_hull_meV_per_atom": 1, "magnetic_order": "none"}, "run_times": {"this_property": ["Our DFT code, r²SCAN single point with Bader charges (4 atoms, 16×16×16 k-mesh): 12 s on 4 vCPUs (AMD EPYC)."]}}